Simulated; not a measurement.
{"formula": "SnSe", "space_group": "Fm-3m", "property": "electron–phonon coupling and superconductivity", "method": {"name": "An attempt at harmonic phonons and their coupling to the electrons by linear response in r²SCAN, without spin–orbit coupling", "program": "dft", "known_error": "In our tests on 39 superconductors it gave 0.3 to 5.5 times the measured transition temperature, and typically 1.3 times, on 20 its λ was typically 1.5 times the value inferred from experiment, and a few metals that hardly superconduct, or don't, got transitions of up to 12 K."}, "notes": ["The run wasn't on the structure given, but on the one to which it relaxes again in r²SCAN without dispersion forces.", "The remaining notes are on the crystal's structure and ground state.", "A real form can lie above another if it is made at high pressure or temperature. DFT can also misrank two forms, as r²SCAN puts rutile above anatase, and hcp Co above bcc.", "The ground state's two gaps alone don't show whether spin–orbit coupling has inverted the bands."], "caution": "Some of these results are doubtful; see the notes after them.", "structure": {"cell": {"a": 5.982}, "sites": [["Sn", "4a", 0, 0, 0], ["Se", "4b", 0.5, 0.5, 0.5]], "relaxed_in": "r²SCAN+rVV10", "starting_structure": "a calculated one from the Materials Project"}, "values": {"electron_phonon_coupling_lambda": null, "superconducting_temperature_K": null}, "ground_state": {"method": "r²SCAN+rVV10", "program": "dft", "energy_above_hull_meV_per_atom": 40, "magnetic_order": "none"}, "notes_on_the_results": {"notes": ["With spin–orbit coupling the ground state has a gap, so the real crystal may be no metal, though it's calculated as one here.", "No value is given. On its mesh of k-points, and without spin–orbit coupling, r²SCAN gives it a gap of about 0.7 eV, so the linear response wasn't started. The crystal may be a semiconductor, or a semimetal whose small pockets that mesh misses.", "The remaining notes are on the crystal's structure and ground state.", "The crystal lies 40 meV per atom above another structure of this formula, one from the Materials Project in space group Pnma.", "The ground state's bands, in r²SCAN+rVV10, touch or overlap only slightly, and that functional can close a real gap."]}, "run_times": {"this_property": ["r²SCAN single point, 2 runs (2 atoms): 4 s (6×6×6 k-mesh) and 5 s (9×9×9 k-mesh) on 4 vCPUs (AMD EPYC).", "r²SCAN relaxation (2 atoms, 7×7×7 k-mesh, 4 steps): 7 s on 4 vCPUs (AMD EPYC).", "Together these used 64 vCPU-seconds."]}}